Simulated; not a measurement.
{"formula": "NbVMn2", "space_group": "Fm-3m", "property": "plasma frequency and Fermi velocity", "method": {"name": "r²SCAN", "program": "The DFT code and BoltzTraP2 26.3.1", "known_error": "In our tests on 28 metals, its plasma frequencies missed the measured ones by 13% in the median and were mostly too high, most of all in the magnets Fe and FeSn, at 1.7 and 2.6 times the measured."}, "notes": ["BoltzTraP2 interpolated the bands from 120 irreducible k-points. The sums over the Fermi surface are at 300 K, without spin–orbit coupling. The plasma frequency is Drude's, unscreened. All electrons are taken to have one mean free path λ, which isn't calculated. Correlations that make electrons heavier are left out.", "These are the figures of the magnetic order that is given, and can change much with that order.", "The remaining notes are on the crystal's structure and ground state.", "r²SCAN can give a metal moments that are too large, or that the real one lacks, and can choose the wrong order."], "values": {"plasma_frequency_eV": 5.32, "rms_fermi_velocity_1e5_m_per_s": 5.11, "resistivity_times_mean_free_path_1e-16_ohm_m2": 9.34, "spin_polarisation_of_current_percent": 14}, "structure": {"cell": {"a": 6.116}, "sites": [["Nb", "4a", 0, 0, 0], ["V", "4b", 0.5, 0.5, 0.5], ["Mn", "8c", 0.25, 0.25, 0.25]], "relaxed_in": "r²SCAN", "starting_structure": "a calculated one from the Alexandria database"}, "ground_state": {"method": "r²SCAN", "program": "dft", "energy_above_hull_meV_per_atom": 79, "magnetic_order": "ferrimagnetic"}, "notes_on_the_results": {"notes": ["The mean plasma frequency is 4.01 eV for the majority spin and 3.49 eV for the minority spin, which add in squares. In these sums the two spins have 0.36 and 0.23 states per eV and atom, with root-mean-square velocities of 4.96 and 5.33 × 10⁵ m/s. With one relaxation time, the current's spin polarisation is 14%, in favour of the majority spin."]}, "run_times": {"this_property": ["r²SCAN single point with band energies, 2 runs (4 atoms, 16×16×16 k-mesh, spin-polarised): 12 s (bands at 120 k-points) and 14 s (bands at 56 k-points) on 4 vCPUs (AMD EPYC).", "r²SCAN single point with band energies (4 atoms, 16×16×16 k-mesh, bands at 320 k-points, spin-polarised): 8 s on 16 vCPUs (AMD EPYC).", "BoltzTraP2, band interpolation and Boltzmann transport, 2 runs (4 atoms, 9 bands): 11 s (56 irreducible k-points) and 12 s (120 irreducible k-points) on 4 vCPUs (Intel Xeon).", "Together these used 5.4 vCPU-minutes."]}}